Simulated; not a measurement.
{"conductor": "RuAl (CsCl type)", "boundary": "Σ33 (225)[1-10] symmetric tilt boundary", "disorientation_deg": 59.0, "series": ["The resistance of grain boundaries in RuAl (CsCl type): symmetric tilt about [1-10]", "The resistance of the Σ33 (225)[1-10] symmetric tilt boundary in cubic conductors"], "method": "Landauer transmission at zero bias between two semi-infinite perfect crystals, from plane-wave PAW DFT in our DFT code, in r²SCAN, PBEsol and LAK (the meta-GGA of Lebeda, Aschebrock and Kümmel), all on one structure. The junction's potential comes from a slab of 209 atoms, with about 15 Å or more of each crystal, k-points that span 38 Å or more, a Gaussian smearing of 0.1 eV and no search for lower electronic states. The program then solved that slab again with Fermi–Dirac occupations at 300 K, on k-points that it chose for an error of 1% in the resistance (91 inequivalent ones in r²SCAN, where the table of runs counts the first run's). Each crystal's potential comes from a bulk run of its own. The plane waves fade out smoothly around 450 eV in r²SCAN, 360 eV in PBEsol and 570 eV in LAK. The conductance per area, G, is averaged over the electrons' energies at 300 K, with the atoms at rest, and is summed over 256 inequivalent k-points in r²SCAN, which the program refined. With G₁ and G₂ the perfect crystals' ballistic conductances, the specific resistance is 1/G − (1/G₁ + 1/G₂)/2, a formula that takes the arriving electrons' directions to be randomised. 1 fΩ m² is 10⁻¹⁵ Ω m².", "structure_found_by": "The clean boundary is flat, ordered and at 0 K. 3,928 trials on interatomic potentials, ranked by the learned potential PET-MAD, proposed its forms, at the crystal's own composition. r²SCAN relaxed the best in a periodic bicrystal, whose boundaries are about 12 Å apart, and this is the lowest that ended soundly, or the simplest that ties with it. It was then set between two perfect crystals at r²SCAN's lattice, which were held at the offset of that bicrystal's grains, and r²SCAN relaxed the 25 Å between them again, in a slab with about 7 Å or more of each.", "tests": "On 15 ordered grain boundaries in 11 conductors, 25 Å of each crystal in the slab changed the resistance by at most 0.5%. Relaxing a region about 10 Å thicker around each of those boundaries changed its resistance by at most 2%. As a second code, SIESTA with TBtrans repeated 200 of our smaller ordered boundaries in PBEsol, on the same structures and by the same formula. Of those, 95 had a guest, and 183 were drawn at random. It gave no result on 2 more. Our DFT code's whole resistance differed from SIESTA's by a median 1.3%, and by at most 20%.", "lab_check": "We found no usable measurement of the resistance of a boundary or fault in such a compound. On elemental metals' clean boundaries this method missed its lab check, as in earlier studies, since real polycrystals resisted up to several times as much.", "doubts": ["Some of these results are doubtful; see the notes after them."], "results": {"r²SCAN": {"specific_resistance_fOhm_m2": 1.96, "conductance_per_fOhm_m2": 0.3702, "perfect_crystal's_ballistic_conductance_per_fOhm_m2": 1.35, "percent_of_channels_reflected": 72.5, "program's_estimate_of_the_k_sum's_error_in_the_conductance_percent": 0.7}, "PBEsol": {"specific_resistance_fOhm_m2": 1.85, "conductance_per_fOhm_m2": 0.387, "perfect_crystal's_ballistic_conductance_per_fOhm_m2": 1.35, "percent_of_channels_reflected": 71.4, "program's_estimate_of_the_k_sum's_error_in_the_conductance_percent": 0.7}, "LAK": {"specific_resistance_fOhm_m2": 2.1, "conductance_per_fOhm_m2": 0.351, "perfect_crystal's_ballistic_conductance_per_fOhm_m2": 1.34, "percent_of_channels_reflected": 73.8, "program's_estimate_of_the_k_sum's_error_in_the_conductance_percent": 0.7}}, "range_across_methods_as_percent_of_their_mean": 13.2, "resistivity_that_one_such_boundary_across_a_line_every_10_nm_would_add_uOhm_cm": {"r²SCAN": 19.6, "PBEsol": 18.5, "LAK": 21.0}, "copper_calculated_likewise": {"boundary": "Σ5 (210)[001] symmetric tilt boundary", "specific_resistance_fOhm_m2": {"r²SCAN": 0.142, "PBEsol": 0.14, "LAK": 0.146}, "this_boundary's_over_that": {"r²SCAN": 14, "PBEsol": 13, "LAK": 14}}, "the_boundary": {"about": "In r²SCAN, for the clean boundary in the periodic bicrystal. A bond joins unlike atoms within 3.23 Å. An atom is disturbed if its neighbours lie, as a root mean square, over a tenth of the shortest bond from their places in either grain.", "lattice_constants_A": [2.983, 2.983, 2.983], "energy_J_m2": 1.4, "excess_volume_A3_per_A2": 0.43, "repeat's_area_A2": 51.1, "the_boundary's_plane_is": "a mirror", "disturbed_atoms_per_nm2": 45.0, "net_bonds_missing_per_nm2": 17.6, "shortest_distances_A": {"bicrystal": {"Al–Al": 2.58, "Al–Ru": 2.37, "Ru–Ru": 2.51}, "bulk": {"Al–Al": 2.98, "Al–Ru": 2.58, "Ru–Ru": 2.98}}}, "its_electrons": {"method": "r²SCAN", "percent_reflected_at_0.15_eV_below_the_Fermi_level_at_it_and_0.15_eV_above": [73, 73, 72]}, "structure": {"repeat_in_the_plane_A": [[4.2186, 0.0, 0.0], [2.1093, 12.1171, 0.0]], "lower_crystal": {"fills_the_heights_below_A": 0.086, "vectors_A": [[4.2186, 0.0, 0.0], [2.1093, 12.1171, 0.0], [0.0, -5.1406, 0.5193]], "atoms_A": [["Ru", 2.109, -1.102, 3.851], ["Al", 2.109, 0.0, 6.188]]}, "atoms_between_A": [["Ru", 2.109, 10.662, 0.212], ["Al", 2.109, 8.079, 0.466], ["Ru", 2.109, 5.506, 0.725], ["Al", 2.109, 2.939, 0.994], ["Ru", 2.109, 0.377, 1.267], ["Al", 4.219, 9.92, 1.509], ["Ru", 4.219, 7.343, 1.765], ["Al", 4.219, 4.768, 2.025], ["Ru", 4.219, 2.205, 2.307], ["Al", 2.109, 11.759, 2.567], ["Ru", 2.109, 9.182, 2.796], ["Al", 2.109, 6.596, 3.049], ["Ru", 2.109, 4.028, 3.334], ["Al", 2.109, 1.48, 3.631], ["Ru", 4.219, 11.029, 3.854], ["Al", 4.219, 8.44, 4.084], ["Ru", 4.219, 5.846, 4.35], ["Al", 4.219, 3.298, 4.671], ["Ru", 4.219, 0.75, 4.923], ["Al", 2.109, 10.288, 5.131], ["Ru", 2.109, 7.685, 5.356], ["Al", 2.109, 5.113, 5.663], ["Ru", 2.109, 2.581, 6.011], ["Al", 2.109, 0.021, 6.216], ["Ru", 4.219, 9.548, 6.384], ["Al", 4.219, 6.924, 6.633], ["Ru", 4.219, 4.374, 7.048], ["Al", 4.219, 1.859, 7.337], ["Ru", 2.109, 11.4, 7.48], ["Al", 2.109, 8.797, 7.613], ["Ru", 2.109, 6.191, 7.976], ["Al", 2.109, 3.696, 8.458], ["Ru", 2.109, 1.148, 8.613], ["Al", 4.219, 10.683, 8.702], ["Ru", 4.219, 8.086, 8.876], ["Al", 4.219, 5.511, 9.374], ["Al", 4.219, 0.419, 9.823], ["Ru", 4.219, 3.028, 9.841], ["Ru", 2.109, 9.908, 9.978], ["Al", 2.109, 7.336, 10.072], ["Al", 2.109, 2.201, 10.973], ["Ru", 2.109, 4.99, 11.034], ["Al", 4.219, 9.135, 11.093], ["Ru", 4.219, 11.7, 11.121], ["Al", 4.219, 3.766, 12.376], ["Al", 4.219, 6.455, 12.376], ["Ru", 2.109, 8.045, 12.376], ["Ru", 4.219, 1.201, 12.376], ["Ru", 2.109, 10.72, 12.376], ["Ru", 4.219, 11.7, 13.631], ["Al", 4.219, 9.135, 13.659], ["Ru", 2.109, 4.99, 13.718], ["Al", 2.109, 2.201, 13.778], ["Al", 2.109, 7.336, 14.68], ["Ru", 2.109, 9.908, 14.773], ["Ru", 4.219, 3.028, 14.91], ["Al", 4.219, 0.419, 14.928], ["Al", 4.219, 5.511, 15.377], ["Ru", 4.219, 8.086, 15.875], ["Al", 4.219, 10.683, 16.05], ["Ru", 2.109, 1.148, 16.138], ["Al", 2.109, 3.696, 16.294], ["Ru", 2.109, 6.191, 16.775], ["Al", 2.109, 8.797, 17.138], ["Ru", 2.109, 11.4, 17.271], ["Al", 4.219, 1.859, 17.415], ["Ru", 4.219, 4.374, 17.703], ["Al", 4.219, 6.924, 18.118], ["Ru", 4.219, 9.548, 18.368], ["Al", 2.109, 0.021, 18.535], ["Ru", 2.109, 2.581, 18.741], ["Al", 2.109, 5.113, 19.088], ["Ru", 2.109, 7.685, 19.395], ["Al", 2.109, 10.288, 19.621], ["Ru", 4.219, 0.75, 19.828], ["Al", 4.219, 3.298, 20.08], ["Ru", 4.219, 5.846, 20.401], ["Al", 4.219, 8.44, 20.667], ["Ru", 4.219, 11.029, 20.898], ["Al", 2.109, 1.48, 21.12], ["Ru", 2.109, 4.028, 21.418], ["Al", 2.109, 6.596, 21.703], ["Ru", 2.109, 9.182, 21.955], ["Al", 2.109, 11.759, 22.184], ["Ru", 4.219, 2.205, 22.444], ["Al", 4.219, 4.768, 22.726], ["Ru", 4.219, 7.343, 22.986], ["Al", 4.219, 9.92, 23.243], ["Ru", 2.109, 0.377, 23.484], ["Al", 2.109, 2.939, 23.758], ["Ru", 2.109, 5.506, 24.026], ["Al", 2.109, 8.079, 24.285], ["Ru", 2.109, 10.662, 24.539]], "upper_crystal": {"fills_the_heights_above_A": 24.665, "vectors_A": [[-4.2186, 0.0, 0.0], [-2.1093, -12.1171, 0.0], [0.0, 5.1406, 0.5193]], "atoms_A": [["Ru", 2.109, 1.102, 16.227], ["Al", 2.109, 0.0, 18.564]]}}, "notes_on_the_results": {"doubts": ["Few or none of the search's random starts led straight to this form, so a lower one may well exist.", "In the transmission's longer slab r²SCAN leaves a force of 0.11 eV/Å on a relaxed atom."]}, "run_times": ["r²SCAN relaxation between two leads, in our DFT code (147 atoms): 13 s on one H200.", "r²SCAN transmission in our DFT code (209 atoms): 313 s on one H200.", "PBEsol transmission in our DFT code (209 atoms): 220 s on one H200.", "LAK transmission in our DFT code (209 atoms): 350 s on one H200."]}